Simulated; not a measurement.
{"formula": "AcMg2Ag", "space_group": "Cmcm", "property": "Bader charges", "method": {"name": "r²SCAN, with Bader's analysis of the density", "program": "our DFT code", "known_error": "In our tests on over 100 crystals, our DFT code's and VASP's mean charges of an element differed by 0.01 e in the median, and by about 0.3 e at most, in perchlorates, where our DFT code's match a calculation with all the electrons."}, "notes": ["A Bader charge is not an oxidation state: in a salt it's usually smaller, and in an alloy it also counts how the atoms share the space.", "Our own script averages the atoms' charges, and gives any maximum of the density on a bond between two like atoms of a non-metal or metalloid to those atoms.", "Electrons between the atoms, as in an electride, count as an atom's unless the density has a maximum there.", "The values leave out spin–orbit coupling."], "values": {"mean_charges_e": {"Ac": 1.19, "Mg": 0.82, "Ag": -2.83}, "mean_basin_volumes_Å3": {"Ac": 32.8, "Mg": 15.2, "Ag": 44.9}}, "structure": {"cell": {"a": 4.718, "b": 11.064, "c": 8.287}, "sites": [["Ac", "4c", 0, 0.0573, 0.25], ["Mg", "8f", 0, 0.3459, 0.0567], ["Ag", "4c", 0, 0.7719, 0.25]], "relaxed_in": "r²SCAN", "starting_structure": "a calculated one from the Open Quantum Materials Database"}, "ground_state": {"method": "r²SCAN", "program": "our DFT code", "energy_above_hull_meV_per_atom": 0, "magnetic_order": "none"}, "run_times": {"this_property": ["Our DFT code, r²SCAN single point with Bader charges (8 atoms, 480 k-points): 21 s on 4 vCPUs (AMD EPYC)."]}}